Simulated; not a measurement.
{"formula": "GaAlSb2", "space_group": "P-4m2", "property": "a dopant's or impurity's charge states, levels and formation energy", "of": {"defect": "interstitial Li"}, "series": ["Guests between the atoms in GaAlSb2 (P-4m2)", "Li between the atoms in different crystals"], "results": {"r²SCAN+rVV10": {"method": {"name": "r²SCAN+rVV10 supercell at one k-point, searched from several starting structures in PBEsol, corrected for its size, and set against HSE06's band edges, with the energies of the states that are stable or nearly so from a larger supercell of 96 atoms at four k-points", "program": "VASP 6.6.1 for the supercells and the alignment of the band edges, and our DFT code for the host's permittivities, gap in HSE06 and competing phases, with our own scripts for the search, the relaxations and the size correction", "known_error": "As it's run here, against 10 measured levels of interstitials (all in Si or Ge), this method was 0.08 eV off on average, or 7% of the gap (18% at worst), where guessing mid-gap is 27% off. Any that it didn't find in the gap (2) count as at its edge. That passed our mark. The tests of the method as it's run here weren't blind: the calculation, and our rules for which values count, were refined after results on those cases had been seen, though nothing was fitted to them. Formation energies were checked only for 8 interstitial 3d metals in Si, and were 0.43 eV (16%) from measured ones on average, and mostly too low.", "formation_energies": "They are VASP's, all lowered by 0.01 eV, which is our DFT code's difference from it on single points at a charge of +1, each with its own elements. That is because VASP's PAW files here are lighter."}, "values": {"host_band_gap_in_HSE06_eV": 1.09, "stable_charges": [1, 0], "transition_levels": [{"charges": "+1/0", "rests_on": "a hydrogen-like model with r²SCAN's band mass", "above_valence_band_eV": 1.08, "below_conduction_band_eV": 0.01, "kind": "shallow donor"}], "formation_energy_with_fermi_level_at_valence_band_top_eV": {"+1": -0.14, "0": 0.94}, "formation_energy_with_fermi_level_in_mid_gap_eV": 0.41, "growth_for_these_energies": {"favours_the_defect": "most", "chemical_potentials_from_elements_at_0_K_eV": {"Li": -0.88}, "in_equilibrium_with": ["solid GaSb from the Materials Project", "solid Li₂Ga₇ from the Materials Project", "solid AlSb from the Materials Project", "solid Li₃AlSb₂ from our own calculations"]}}, "bader_charges": {"method": "Bader's partition of r²SCAN+rVV10's density in our DFT code, on VASP's structures and spins, in units of e. They are usually much smaller than formal charges.", "by_the_cell's_charge": {"+1": {"guest": 0.88, "nearest_neighbours": [{"element": "Ga", "count": 2, "mean_charge": 0.31, "in_the_perfect_crystal": 0.4}, {"element": "Al", "count": 2, "mean_charge": 1.78, "in_the_perfect_crystal": 1.84}, {"element": "Sb", "count": 6, "mean_charge": -1.16, "in_the_perfect_crystal": -1.12}]}}}, "second_code": {"method": "Our DFT code repeated the stable states in r²SCAN+rVV10 as single points on VASP's structures and spins, with its own PAW files and its own energies of the elements. It then searched each for a lower electronic state, with the spin free and the atoms held. The structures, the band edges, any change in a larger supercell and any hydrogen-like estimate are taken from the first calculation, so those aren't checked.", "formation_energy_from_the_elements_in_mid_gap": {"VASP_eV": -0.46, "dft_eV": -0.47, "difference_as_percent": -3.3}, "search_by_charge": {"+1": "It found no state more than 0.05 eV lower."}}}, "HSE06": {"method": {"name": "HSE06 supercell at one k-point, with the atoms relaxed from where r²SCAN+rVV10 left them after a search in PBEsol, and corrected for its size, with r²SCAN+rVV10's changes of energy in a larger supercell of 96 atoms at four k-points", "program": "Our DFT code, after the semilocal runs in VASP 6.6.1, with our own scripts for the search, the relaxations and the size correction", "known_error": "As it's run here, against 9 measured levels of interstitials (all in Si or Ge), this method was 0.13 eV off on average, or 12% of the gap (28% at worst), where guessing mid-gap is 26% off. Any that it didn't find in the gap (2) count as at its edge. That missed our pass mark, since it lacked over a fifth of the levels. It gave no value for 1 more. The tests of the method as it's run here weren't blind: the calculation, and our rules for which values count, were refined after results on those cases had been seen, though nothing was fitted to them."}, "values": {"host_band_gap_eV": 1.09, "stable_charges": [1, 0], "transition_levels": [{"charges": "+1/0", "rests_on": "a hydrogen-like model with r²SCAN's band mass", "above_valence_band_eV": 1.08, "below_conduction_band_eV": 0.01, "kind": "shallow donor"}]}}, "DD-RSH-CAM": {"method": {"name": "DD-RSH-CAM supercell at one k-point, with the atoms relaxed from where r²SCAN+rVV10 left them after a search in PBEsol, and corrected for its size, with r²SCAN+rVV10's changes of energy in a larger supercell of 96 atoms at four k-points", "program": "Our DFT code, after the semilocal runs in VASP 6.6.1, with our own scripts for the search, the relaxations and the size correction", "known_error": "As it's run here, against 9 measured levels of interstitials (all in Si or Ge), this method was 0.23 eV off on average, or 20% of the gap (54% at worst), and mostly too high, where guessing mid-gap is 26% off. Any that it didn't find in the gap (2) count as at its edge. That missed our pass mark, since it lacked over a fifth of the levels. It gave no value for 1 more. The tests of the method as it's run here weren't blind: the calculation, and our rules for which values count, were refined after results on those cases had been seen, though nothing was fitted to them."}, "values": {"host_band_gap_eV": 1.16, "stable_charges": [1, 0], "transition_levels": [{"charges": "+1/0", "rests_on": "a hydrogen-like model with r²SCAN's band mass", "above_valence_band_eV": 1.15, "below_conduction_band_eV": 0.01, "kind": "shallow donor"}]}}}, "agreement": "The functionals r²SCAN+rVV10, HSE06 and DD-RSH-CAM agree that this defect can turn positive (a donor level), and that it is stable at a charge of +1 and 0. A level counts here however deep it is, and needn't dope the crystal. The one level that can be compared is (+1/0): r²SCAN+rVV10, HSE06 and DD-RSH-CAM make it shallow by the same hydrogen-like model, and differ by under 1% of the gap. These results aren't independent: the hybrids start from r²SCAN+rVV10's structures and spins, or from each other's, and try no other charge, and r²SCAN+rVV10 takes HSE06's band edges.", "formation_energy_from_the_elements_in_mid_gap": {"about": "The guest comes from its element at 0 K, and any atom that it replaces returns to its own, so no compound limits their chemical potentials. The Fermi level is in the middle of HSE06's gap, and each method has its own lowest charge there. The elements have r²SCAN's structures and magnetic orders in each method, but for weak moments and moves worth under 0.05 eV, and any change that r²SCAN found in a larger supercell is added in each. Unless it's noted otherwise, the r²SCAN and rev-vdW-DF2 values are VASP's, shifted by our DFT code's difference from it on single points in r²SCAN. The HSE06 value comes from the same code and supercells as its levels, with no dispersion forces. The rev-vdW-DF2 value comes from single points in VASP on r²SCAN's structures and spins, at each charge within 0.5 eV of the lowest in r²SCAN. HSE06's and rev-vdW-DF2's formation energies haven't been checked against measurements.", "r²SCAN+rVV10": {"program": "VASP, shifted towards our DFT code", "charge": 1, "energy_eV": -0.47}, "HSE06": {"program": "our DFT code", "charge": 1, "energy_eV": -0.37, "by_charge_with_fermi_level_at_valence_band_top_eV": {"+1": -0.92}}, "rev-vdW-DF2": {"program": "VASP, shifted towards our DFT code", "charge": 1, "energy_eV": -0.4}, "agreement": {"on_the_sign": "they agree", "spread_eV": 0.1, "spread_as_percent_of_the_mean_size": 24}}, "explaining_quantities": {"about": "These are for the first supercell, and the charges that came out stable, except those whose energy is only an estimate. Each functional relaxes from the last one's structure, and stops once it's predicted to gain under 8 meV more (16 in r²SCAN, after its first step), so distances may be a few hundredths of an Å off its own minimum, or still the last one's. One k-point can split bonds that should be equal, by as much as 6% for a soft centre in a narrow gap, and so a splitting of that size doesn't show a real distortion. A guest's move off its site may be false too. Orbitals are Kohn–Sham ones at the supercell's one k-point, which misses the band edges, and count from that functional's own valence-band top with no correction for the cell's charge, so they aren't transition levels. The nearest atoms needn't all be bonded.", "host_band_edges_on_r²SCAN+rVV10's_structure_with_the_mean_potentials_aligned": {"r²SCAN+rVV10": {"valence_band_top_eV": 0.0, "conduction_band_bottom_eV": 0.73}, "HSE06": {"valence_band_top_eV": -0.23, "conduction_band_bottom_eV": 0.86}}, "host_static_permittivity_in_r²SCAN_principal_values": [13.6, 13.6, 13.6], "r²SCAN+rVV10": {"moments_and_shares": "within VASP's atomic spheres", "by_charge": {"+1": {"no_atom_moved_in_this_functional": true, "nearest_atoms_Å": {"Ga": [2.7, 2.71], "Al": [2.82, 2.83], "Sb": [2.97, 3.04, 3.05, 3.08, 3.08, 3.17]}, "largest_move_of_a_host_atom_Å": 0.11, "the_cell's_moment_μB": 0, "highest_filled_orbital": {"eV": -0.21, "percent_on_the_guest": 0}, "lowest_empty_orbital": {"eV": 1.37, "percent_on_the_guest": 1}}}}, "HSE06": {"moments_and_shares": "Hirshfeld's and Voronoi's, in our DFT code", "by_charge": {"+1": {"no_atom_moved_in_this_functional": true, "nearest_atoms_Å": {"Ga": [2.7, 2.71], "Al": [2.82, 2.83], "Sb": [2.97, 3.04, 3.05, 3.07, 3.08, 3.16]}, "largest_move_of_a_host_atom_Å": 0.11, "the_cell's_moment_μB": 0, "highest_filled_orbital": {"eV": -0.24, "percent_on_the_guest": 0}, "lowest_empty_orbital": {"eV": 1.75, "percent_on_the_guest": 2}}}}, "DD-RSH-CAM": {"moments_and_shares": "Hirshfeld's and Voronoi's, in our DFT code", "by_charge": {"+1": {"no_atom_moved_in_this_functional": true, "nearest_atoms_Å": {"Ga": [2.7, 2.71], "Al": [2.82, 2.83], "Sb": [2.98, 3.04, 3.05, 3.07, 3.08, 3.15]}, "largest_move_of_a_host_atom_Å": 0.11, "the_cell's_moment_μB": 0, "highest_filled_orbital": {"eV": -0.24, "percent_on_the_guest": 0}, "lowest_empty_orbital": {"eV": 1.74, "percent_on_the_guest": 3}}}}}, "structure": {"host": {"relaxed_in": "r²SCAN+rVV10", "relaxed_by": "our DFT code", "cell": {"a": 4.338, "c": 6.129}, "sites": [["Ga", "1a", 0, 0, 0], ["Al", "1c", 0.5, 0.5, 0.5], ["Sb", "2g", 0, 0.5, 0.2487]], "starting_structure": "an ordered model of a disordered alloy, made by putting other elements into a structure from the Materials Project or the Crystallography Open Database and relaxing it with the learned potential PET-OMat"}, "defect_in_r²SCAN+rVV10": {"supercell_vectors_Å": [[-4.338, -8.677, -6.129], [4.338, -8.677, 6.129], [-8.677, 4.338, 6.129]], "the_16_nearest_atoms_from_the_guest_by_charge_Å": {"+1": [["Ga", -2.25, -0.01, -1.49], ["Ga", 2.27, 0.0, -1.49], ["Al", 0.02, 2.25, 1.71], ["Al", 0.02, -2.25, 1.71], ["Sb", 0.01, 0.01, -2.97], ["Sb", -2.14, 2.16, 0.1], ["Sb", -2.14, -2.16, 0.11], ["Sb", 2.18, -2.17, 0.09], ["Sb", 2.18, 2.17, 0.09], ["Sb", 0.02, 0.0, 3.17], ["Al", 0.01, -2.18, -4.48], ["Al", 0.01, 2.19, -4.49], ["Ga", -2.13, -4.34, -1.4], ["Ga", -2.14, 4.34, -1.41], ["Ga", 2.16, 4.35, -1.43], ["Ga", 2.17, -4.35, -1.43]]}}}, "notes": {"on all the methods": ["Charges from +1 to −1 were calculated, in a supercell of 48 atoms whose images lie 11.5 Å apart. There, at one mean-value k-point, away from Γ, VASP relaxed 38 defect structures with PBEsol, and then, with r²SCAN+rVV10, the best at each charge that the defect held. A relaxation stops, often at its first step in the second functional, once it is predicted to gain under 4 meV more in the first or 8 meV in the second (16 after its first step), and that gain is counted. One that runs out of steps may have up to 50 meV left. The size correction (after Kumagai and Oba) uses a static permittivity of 13.6. Of the structures in PBEsol, 24 began from random places, at a charge of +1. An earlier best structure at each such charge was also relaxed further in PBEsol, towards a tolerance of 0.2 meV. Where PBEsol left other forms near the best there, the lowest few were relaxed in r²SCAN+rVV10 too. That stage found no clearly lower state that is counted.", "Only its likeliest places and some random ones were calculated, so a lower one may have been missed.", "A guest that takes a host atom's site, and leaves that atom between the others, can count as this defect too, but the search often misses such forms. The values aren't compared with those of the two as separate defects, which may cost less.", "Only the nearest neighbours are listed, so longer bonds may be left out.", "Every value leaves out spin–orbit coupling, which in r²SCAN+rVV10 narrows the host's gap by 0.21 eV (28%).", "The host was relaxed with its symmetry kept. On a coarser k-mesh that both codes took, VASP's gap with the supercell's PAW files differs from our DFT code's in HSE06 by +0.032 eV (+2.9%), and in DD-RSH-CAM by +0.132 eV (+11.2%). The conduction-band bottom is set by our DFT code's gap, so depths below it from VASP's cells would change by as much against VASP's own.", "DD-RSH-CAM's share of exact exchange comes from the electronic permittivity in r²SCAN, and wasn't made self-consistent. Fitted to the screening in the random-phase approximation on r²SCAN's bands, its inverse range is 1.15 Å⁻¹.", "The search can still miss a lower structure. In 91 settled defects of a random sample, twelve further random starting structures at each charge that they held lowered the least energy at some Fermi level by over 0.1 eV in 11, in r²SCAN's first supercell. The median of those falls was 0.4 eV (17% of the gap), and the largest 1.9 eV. Counting unstable charges too, 27 of 424 states fell by over 0.1 eV. This record's search had one more round than was tested there, and how often that still misses a structure wasn't measured.", "To scale any error here, 0.1 eV is 9.1% of this crystal's gap in HSE06. The tests and other runs of ours that the methods' notes cite mostly used earlier builds of the programs."], "on r²SCAN+rVV10": ["Aligned by the mean electrostatic potential, HSE06's valence-band top lies 0.23 eV below r²SCAN+rVV10's, and its conduction-band bottom 0.13 eV above r²SCAN+rVV10's, whose gap is 0.73 eV with the supercell's settings. Unless it is said below, a deep level stays put while those edges move, so its depth changes by that edge's shift.", "With r²SCAN+rVV10, VASP also relaxed the states that are stable or nearly so in a larger supercell, of 96 atoms whose images lie 15.0 Å apart, and corrected them likewise. That changed their energies by −0.01 eV at +1. In that cell they and the perfect crystal were last relaxed with four k-points in place of one, which by itself changed their energies by up to 0.01 eV. The results include those changes, while the structures are the first cell's. Any other charge takes the change of the nearest one that was repeated. Counting from the valence-band top, the first cell alone gave (+1/0) shallow, about 0.01 eV from the conduction-band bottom by a hydrogen-like model.", "The level (+1/0) is shallow: no deeper state of its electron was found by a search that began in PBEsol, and a hydrogen-like model with a calculated band mass of 0.14 free-electron masses binds it by roughly 0.01 eV.", "At a charge of +1, it has 2 Ga at 2.71 Å, 2 Al at 2.82 Å and 6 Sb at 2.97 to 3.17 Å.", "These energies put the crystal 4 meV per atom above its competing phases of other formulas, which is within the functional's error, so it is taken as level with them, which narrows the chemical potentials' range or fixes them. From its element at 0 K, whatever else that would form, it costs 0.88 eV less.", "With the Fermi level less than 0.14 eV above the valence-band top its energy is below zero, so it would form until it had pushed the Fermi level back.", "The chemical potentials rest on energies at 0 K in r²SCAN+rVV10, by our DFT code, of the elements, the host and any competing phases, each relaxed within its symmetry and searched for lower magnetic states in small cells. Those phases were picked from lists of known and predicted crystals by earlier calculations and learned potentials' estimates, so one may have been missed. Unmeasured cells that seem to be only the host with a little of the guest weren't counted.", "The potentials depend on a compound of which our lists have no measured structure. If it isn't really so stable, the defect would usually cost less."], "on HSE06": ["Our DFT code then relaxed the perfect cell and two of the defect's structures in HSE06, on the same lattice but without dispersion forces. The perfect cell's atoms moved by up to 0.01 Å, which gained 0.00 eV, and the defect's structures were given the same moves beforehand. The valence-band top and the gap of 1.09 eV are HSE06's by our DFT code for the crystal's own cell, whose atoms were relaxed likewise, but on a k-mesh and with its symmetry kept. That hardly changed the gap.", "At each structure's end our DFT code searched for a lower electronic state, with the net spin free. The atoms were held in that search, so it can miss a state that is lower only once they have moved. For the states that count it found none more than 0.03 eV lower.", "With r²SCAN+rVV10, VASP also relaxed the states that are stable or nearly so in a larger supercell, of 96 atoms whose images lie 15.0 Å apart, and corrected them likewise. That changed their energies by −0.01 eV at +1. In that cell they and the perfect crystal were last relaxed with four k-points in place of one, which by itself changed their energies by up to 0.01 eV. HSE06 wasn't run in that cell, and its energies at those charges are given the same changes. Any other charge takes the change of the nearest one that was repeated.", "As the Fermi level rises through the gap, the defect's charge goes from +1 to 0. (+1/0) is shallow: no deeper state of its electron was found, and a hydrogen-like model with a calculated band mass of 0.14 free-electron masses binds it by roughly 0.01 eV. No negative state was found to be stable in the gap.", "Counting from the valence-band top, the study from r²SCAN+rVV10's energies, in the same gap, has (+1/0) shallow, about 0.01 eV from the conduction-band bottom by a hydrogen-like model.", "At a charge of +1, it has 2 Ga at 2.71 Å, 2 Al at 2.82 Å and 6 Sb at 2.97 to 3.16 Å.", "In HSE06 some of the charge is in a band at a charge of 0, so that state is left out.", "The defect's own relaxation in HSE06 gained 0.00 eV at +1.", "These further numbers aren't settled. A state at a charge of 0 isn't counted, since some of the charge is in a band. If it is counted, then by HSE06's own states, at +1 and 0, (+1/0) lies 0.43 eV inside the conduction band. The energy of so spread an electron depends on the cell. At its one k-point, the perfect crystal's lowest empty level lies 0.74 eV above the conduction-band bottom, and the electron gains up to 0.09 eV by exchange with itself.", "A shallow level's depth isn't the hybrid's own, since the model takes the mass and permittivity that the study in r²SCAN used."], "on DD-RSH-CAM": ["Our DFT code then relaxed the perfect cell and two of the defect's structures in DD-RSH-CAM, on the same lattice but without dispersion forces. The perfect cell's atoms moved by up to 0.02 Å, which gained 0.02 eV, and the defect's structures were given the same moves beforehand. The valence-band top and the gap of 1.16 eV are DD-RSH-CAM's by our DFT code for the crystal's own cell, whose atoms were relaxed likewise, but on a k-mesh and with its symmetry kept. That narrowed the gap by 0.01 eV. DD-RSH-CAM's share of exact exchange falls from 100% at short range to 8% at long range, which is the inverse of the crystal's electronic permittivity, and is half way between at 0.4 Å.", "At each structure's end our DFT code searched for a lower electronic state, with the net spin free. The atoms were held in that search, so it can miss a state that is lower only once they have moved. For the states that count it found none more than 0.03 eV lower.", "With r²SCAN+rVV10, VASP also relaxed the states that are stable or nearly so in a larger supercell, of 96 atoms whose images lie 15.0 Å apart, and corrected them likewise. That changed their energies by −0.01 eV at +1. In that cell they and the perfect crystal were last relaxed with four k-points in place of one, which by itself changed their energies by up to 0.01 eV. DD-RSH-CAM wasn't run in that cell, and its energies at those charges are given the same changes. Any other charge takes the change of the nearest one that was repeated.", "As the Fermi level rises through the gap, the defect's charge goes from +1 to 0. (+1/0) is shallow: no deeper state of its electron was found, and a hydrogen-like model with a calculated band mass of 0.14 free-electron masses binds it by roughly 0.01 eV. No negative state was found to be stable in the gap.", "Counting from the valence-band top, the study from r²SCAN+rVV10's energies, in HSE06's gap of 1.1 eV, has (+1/0) shallow, about 0.01 eV from the conduction-band bottom by a hydrogen-like model.", "At a charge of +1, it has 2 Ga at 2.71 Å, 2 Al at 2.82 Å and 6 Sb at 2.98 to 3.15 Å.", "In DD-RSH-CAM some of the charge is in a band at a charge of 0, so that state is left out.", "The defect's own relaxation in DD-RSH-CAM gained 0.00 eV at +1.", "These further numbers aren't settled. A state at a charge of 0 isn't counted, since some of the charge is in a band. If it is counted, then by DD-RSH-CAM's own states, at +1 and 0, (+1/0) lies 0.32 eV inside the conduction band. The energy of so spread an electron depends on the cell. At its one k-point, the perfect crystal's lowest empty level lies 0.66 eV above the conduction-band bottom, and the electron gains up to 0.14 eV by exchange with itself.", "A shallow level's depth isn't the hybrid's own, since the model takes the mass and permittivity that the study in r²SCAN used."]}, "run_times": ["HSE06 single point, with a search for lower states, in our DFT code (48 atoms): 141 s on 8 vCPUs (AMD EPYC).", "HSE06 relaxation, with a search for lower states, in our DFT code, 3 runs (48 to 49 atoms): 88 to 818 s each on 8 vCPUs (AMD EPYC, Intel Xeon).", "HSE06 band edges of the host in our DFT code (4 atoms): 7 s on 16 vCPUs (AMD EPYC).", "HSE06 relaxation of the host's own cell in our DFT code (4 atoms): 20 s on 8 vCPUs (Intel Xeon).", "HSE06 band edges of the host in our DFT code (4 atoms): 28 s on 8 vCPUs (Intel Xeon).", "DD-RSH-CAM single point, with a search for lower states, in our DFT code (48 atoms): 301 s on 8 vCPUs (Intel Xeon).", "DD-RSH-CAM relaxation, with a search for lower states, in our DFT code, 3 runs (48 to 49 atoms): 146 to 396 s each on 8 vCPUs (AMD EPYC).", "DD-RSH-CAM band edges of the host in our DFT code (4 atoms): 7 s on 16 vCPUs (AMD EPYC).", "DD-RSH-CAM relaxation of the host's own cell in our DFT code (4 atoms): 11 s on 8 vCPUs (AMD EPYC).", "DD-RSH-CAM band edges of the host in our DFT code (4 atoms): 43 s on 8 vCPUs (Intel Xeon).", "HSE06 single point of a reference in our DFT code (1 atoms): 7 s on 8 vCPUs (AMD EPYC).", "r²SCAN+rVV10 single point, with a search for lower states, in our DFT code, 2 runs (48 to 49 atoms): 35 s each on 8 vCPUs (AMD EPYC).", "r²SCAN+rVV10 single point of a reference in our DFT code (1 atoms): 2 s on 8 vCPUs (AMD EPYC)."]}